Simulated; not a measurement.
{"formula": "CsLi2(NH2)3", "space_group": "Cmcm", "property": "refractive index and optical absorption", "method": {"name": "r²SCAN+rVV10 by independent particles, moved to HSE06's gap, without excitons, local fields, phonons or spin–orbit coupling", "program": "dft", "known_error": "In our tests on 54 crystals with direct gaps over 1.2 eV, it missed the refractive index measured below the gap by 3% on average, while Abbe numbers were about a quarter too high, and absorption near the edge was often only half the measured."}, "notes": ["Local fields would lower the index and the absorption most for light polarised perpendicular to its chains.", "The onsets share the error of HSE06's gap. In our tests on 150 semiconductors to which it gave 1 to 4 eV, HSE06 missed the measured gap by 0.3 eV on average, and was up to about 1 eV too narrow in ionic ones.", "The remaining notes are on the crystal's structure and ground state.", "The gap in r²SCAN+rVV10 is typically 20 to 30% too narrow, by our tests."], "caution": "The crystal's structure or ground state is in some doubt; see the notes after the results.", "structure": {"cell": {"a": 8.626, "b": 10.992, "c": 5.362}, "sites": [["Cs", "4c", 0, 0.2052, 0.25], ["Li", "8e", 0.3561, 0, 0], ["N", "4c", 0, 0.5966, 0.25], ["N", "8g", 0.2268, 0.9027, 0.25], ["H", "8g", 0.0913, 0.6559, 0.25], ["H", "8g", 0.1181, 0.9397, 0.25], ["H", "8g", 0.2026, 0.812, 0.25]], "relaxed_in": "r²SCAN+rVV10", "starting_structure": "a measured one from the Crystallography Open Database"}, "values": {"refractive_index_at_long_wavelengths": 1.66, "electronic_permittivity": 2.76, "refractive_index_at_589_nm": 1.69, "refractive_index_at_589_nm_by_polarisation": {"along a": 1.66, "along b": 1.66, "along c": 1.74}, "birefringence_at_long_wavelengths": 0.052, "birefringence_at_589_nm": 0.072, "abbe_number": 32, "onset_of_direct_absorption_at_1_per_μm_eV": 3.72, "onset_above_band_gap_eV": 0.03, "onset_of_direct_absorption_at_10_per_μm_eV": 5.79, "direct_absorption_at_589_nm_per_μm": 0, "efficiency_of_an_ideal_solar_cell_0.5_μm_thick_by_direct_absorption_percent": 0.5}, "ground_state": {"method": "r²SCAN+rVV10", "program": "dft", "energy_above_hull_meV_per_atom": 0, "magnetic_order": "none"}, "notes_on_the_results": {"notes": ["Every transition is moved up by 0.90 eV, which makes the least direct gap 3.68 eV, as in HSE06. That is also its band gap.", "The transition across r²SCAN+rVV10's least direct gap, at Γ, is allowed: its Kane energy 2|p|²/m is 1.45 eV, as a mean over polarisations (0.00 along a, 0.00 along b and 4.3 along c).", "Some polarisation reaches 1 per μm at 3.68 eV, and at 4.81 eV all of them do, a spread of 1.13 eV. By axis, it is first reached at 4.81 eV along a, 4.78 eV along b and 3.68 eV along c.", "Up to 11 eV, the mean ε₂, smoothed, has peaks of 1.7 at 6.5 eV, 2.3 at 7.9 eV and 2.3 at 8.6 eV.", "The remaining notes are on the crystal's structure and ground state.", "Learned potentials relaxed some other structures of this formula and put them higher, and DFT didn't calculate them, so one may still be lower."]}, "run_times": {"this_property": ["HSE06 single point with band energies (24 atoms, 54 k-points, bands at 2 k-points): 15 s on 16 vCPUs (AMD EPYC).", "r²SCAN+rVV10 single point with independent-particle optics, 2 runs (24 atoms, 72 k-points): 21 s (1 k-point for the optics, 35 empty bands) and 2.7 min (61 empty bands) on 4 vCPUs (AMD EPYC).", "Together these used 16 vCPU-minutes."]}}